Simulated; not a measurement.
{"formula": "Sr3NiInO6", "space_group": "P2_1/c", "property": "magnetic ground state among collinear orders", "method": {"name": "r²SCAN+U (U = 2.4 eV on Ni)", "program": "dft", "known_error": "On oxides and halides with a U in our tests, it told rightly whether a magnet has a net moment or is an antiferromagnet in 158 of 184, missed measured ordered moments by 0.3 μB on average, and gave an order to 10 of 11 that really have none. Its competing phases and elements may have used any of our builds. Put on one zero, their energies agreed within 0.13 meV per atom in nine of ten, but about one magnetic run in fifty ended in another state."}, "notes": ["The moments are spins alone, and a site's is that within a sphere whose radius is about 0.4 of its atom's shortest bond.", "A label such as Ni1 counts that element's sites, in the structure's order.", "In our tests on oxides, the gap in r²SCAN with a U missed measured ones by 0.5 eV on average, and was about as often too wide as too narrow."], "caution": "Some of these results are doubtful; see the notes after them.", "values": {"magnetic_order": "ferromagnetic", "kind_of_order_is_decided_in_this_method": false, "net_moment_μB_per_formula_unit": 1.0, "magnetisation_T": 0.078, "site_moments_μB": {"Ni1": 0.98, "Ni2": 0.98, "O1": -0.05, "O2": 0.09, "O3": -0.04, "O4": 0.08, "O5": -0.06}, "list_of_orders": [{"order": "parallel spins", "energy_meV_per_magnetic_atom": 0}, {"order": "spins opposed in none of the Ni1–Ni2 pairs at 5.56 Å, half of the Ni1–Ni1 pairs at 5.85 Å and none of the Ni1–Ni2 pairs at 5.89 Å", "energy_meV_per_magnetic_atom": 0.7}, {"order": "spins opposed in half of the Ni1–Ni2 pairs at 5.56 Å, half of the Ni1–Ni1 pairs at 5.85 Å and half of the Ni1–Ni2 pairs at 5.89 Å", "energy_meV_per_magnetic_atom": 1.1}, {"order": "spins opposed in all of the Ni1–Ni2 pairs at 5.56 Å, all of the Ni1–Ni1 pairs at 5.85 Å and all of the Ni1–Ni2 pairs at 5.89 Å", "energy_meV_per_magnetic_atom": 1.3}]}, "structure": {"cell": {"a": 9.358, "b": 9.65, "c": 6.618, "beta": 93.52}, "sites": [["Sr", "4e", 0.0578, 0.1857, 0.6157], ["Sr", "4e", 0.2555, 0.6291, 0.2596], ["Sr", "4e", 0.4266, 0.1859, 0.8765], ["Ni", "2a", 0, 0, 0], ["Ni", "2d", 0.5, 0, 0.5], ["In", "4e", 0.2482, 0.5022, 0.755], ["O", "4e", 0.0184, 0.0624, 0.2761], ["O", "4e", 0.1341, 0.6698, 0.6018], ["O", "4e", 0.1796, 0.0965, 0.963], ["O", "4e", 0.2999, 0.0996, 0.5401], ["O", "4e", 0.3902, 0.6596, 0.9198], ["O", "4e", 0.4719, 0.0625, 0.2157]], "relaxed_in": "r²SCAN+U (U = 2.4 eV on Ni)", "starting_structure": "a calculated one from the Alexandria database"}, "ground_state": {"method": "r²SCAN+U", "program": "dft", "energy_above_hull_meV_per_atom": 0}, "notes_on_the_results": {"notes": ["By their coarse meshes of k-points, the list's energies can be several meV off.", "The magnetic order is undecided, since the lowest states are too close to rank with confidence. One of them has opposed spins and no net moment, and the values are for another.", "This is the lowest state found from 19 collinear starts. The list's distances and energies, per Ni, are from rougher runs with fewer k-points, on the structure relaxed from parallel spins. With the full k-points, and relaxed only where that promised a gain, the best other state of short period (spins opposed in all of the Ni1–Ni2 pairs at 5.56 Å, all of Ni1–Ni1 at 5.85 Å and all of Ni1–Ni2 at 5.89 Å) lies 1.3 meV per Ni higher. An order that turns over less often, as with two layers up and two down, or unevenly, as with one spin in four, lies closer to parallel spins, at +0.7 meV per Ni with the full k-points, but isn't counted as the best other state. At least one more order whose period is longer than the shortest in its direction lies closer too, and isn't counted either. The gap depends on the order: in r²SCAN+U and on the same k-points, another state, with opposed spins and no net moment, has a gap that is 0.07 eV wider. In the rougher runs, an opposed order at +2.6 meV per Ni has a gap in r²SCAN+U that is 0.20 eV wider than parallel spins'. The list leaves out further states, from +1.2 up.", "The electrons with a U may settle in several states, and this is the lowest that a search found in this cell. A run that starts from free atoms' orbitals, with high parallel spins, ends instead in another insulating state with moments of 2.0 μB. That lies 68 meV per atom above the lowest state that a search of the orbitals finds, with both on a starting guess that a learned potential had relaxed and DFT hadn't."]}}